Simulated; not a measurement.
{"formula": "Sn2BiSb", "space_group": "R-3m", "property": "optical response and colour of a metal", "method": {"name": "r²SCAN+rVV10", "program": "dft", "known_error": "In our tests on 21 metals, its reflectance near 633 nm missed the measured one by 4 percentage points in the median, but by 19 to 28 in copper, TiN and AuAl₂, and in an earlier test by 38 in VN."}, "notes": ["The spectrum is that of independent particles, without local fields or spin–orbit coupling. The free electrons' damping isn't calculated, but taken as 0.1 eV. The transitions between bands are smeared by 0.1 eV, and their lifetimes, which would smooth peaks and dips, are left out.", "A reflectance is a flat surface's at normal incidence, and the colour is that of its mirror reflection in daylight. They and ε are means over polarisations. The film is free-standing and has that mean ε, and the sunlight is AM1.5G. The sphere is far smaller than the wavelength, and a value for a range is a mean over photon energy.", "The lowest plasmon is taken as the first energy at which ε₁ rises through zero with an ε₂ under 2, or under 5 if that zero is sharp. The strongest peak of energy loss can lie far higher."], "values": {"unscreened_plasma_energy_of_free_electrons_eV": 8.68, "least_unscreened_plasma_energy_over_polarisations_eV": 8.63, "polarisation_of_plasmon_and_onset": "none, as they are those of the mean ε", "lowest_plasmon_eV": 5.03, "interband_onset_eV": null, "reflectance_percent": {"450 nm": 89, "550 nm": 89, "633 nm": 89, "650 nm": 89}, "permittivity_at_633_nm": {"ε1": -39, "ε2": 17}, "interband_ε2": {"0.5 eV": 17, "0.75 eV": 58, "1 eV": 106, "1.25 eV": 59, "1.5 eV": 39, "2 eV": 15, "3 eV": 3.5, "5 eV": 1.6}, "plasmonic_quality_−ε1/ε2_at_633_nm": 2.3, "colour_CIELAB": {"L*": 96, "a*": 0, "b*": 0, "C*": 0}, "sunlight_absorbed_by_an_opaque_piece_percent": 12, "daylight_through_a_10_nm_film_percent": 16, "width_of_hyperbolic_range_eV": 0.0, "absorption_of_a_small_sphere_in_water_um2_per_um3": {"400 to 700 nm": 4.4, "700 to 1350 nm": 1.2}, "mean_interband_ε2_from_800_to_2500_nm": 62}, "structure": {"cell": {"a": 4.363, "c": 21.571}, "sites": [["Sn", "6c", 0, 0, 0.247], ["Bi", "3a", 0, 0, 0], ["Sb", "3b", 0, 0, 0.5]], "relaxed_in": "r²SCAN+rVV10", "starting_structure": "a calculated one from the Alexandria database"}, "ground_state": {"method": "r²SCAN+rVV10", "program": "dft", "energy_above_hull_meV_per_atom": 40, "magnetic_order": "none"}, "notes_on_the_results": {"notes": ["The free electrons' plasma energy is 8.68 eV (8.7 across c and 8.6 along c). With the transitions between bands, the lowest plasmon lies at 5.03 eV, where the mean ε₁ rises through zero and ε₂, with the free electrons' part, is 1.9. By axis, the lowest plasmons are: 5.02 eV across c and 5.07 eV along c.", "Up to 8 eV, the mean ε₂ of the transitions between bands has local peaks of 119 at 0.9 eV and 7.6 at 6.0 eV. It is already over 1 at 0.3 eV, the lowest energy that is looked at, so no onset is given. A clear window, in which it stays under 1 just above the plasmon, is looked for only where the plasmon lies under 5 eV.", "Between 0.5 and 5 eV, a small sphere of it in water absorbs with its most prominent peak at 4.58 eV, where its cross-section for each volume is 420 μm² per μm³ and ε is −3.7 + 1.0i for the polarisation that absorbs most. The sphere's plasmon needs ε₁ near −3.5 and a small ε₂.", "From 5.20 eV to 5.27 eV, ε₁ is negative for one polarisation and positive for another. But to count as hyperbolic it has to be larger in size than ε₂ in both, and no such range is 0.05 eV wide. Within that stretch it comes nearest at 5.23 eV, where ε is 0.20 + 4.1i across c and −0.15 + 3.7i along c."]}, "run_times": {"this_property": ["r²SCAN+rVV10 single point with independent-particle optics (4 atoms, 500 k-points, 63 bands, k·p interpolation between the k-points): 28 s on 4 vCPUs (AMD EPYC)."]}}